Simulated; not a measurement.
{"film": "amorphous In–Al–Zn oxide (In:Al:Zn = 3:1:2)", "defect": "a proton", "series": "Protons in whole cells of amorphous oxides, from film to film", "method": "Plane-wave PAW DFT in our DFT code, at the one k-point (¼, ¼, ¼) and at the film's own fixed lattice. r²SCAN found the structures, with the middle of a smooth cutoff at 330 eV in the searches and then at 540 eV. HSE06, DD-PBE0 and HISS are single points at those structures, at 510 eV. DD-PBE0 has 1/ε∞ = 0.274 of exact exchange, by the film's calculated ε∞, and HISS is a double range-separated hybrid. An even number of electrons was relaxed without spin, and then tested for a lower magnetic state in r²SCAN, but not in the hybrids. \"HSE06, relaxed\" has each structure converged again in HSE06. The search alone was at the k-point (½, ½, ½). A site is named by the metals about its O in the perfect film. The proton was relaxed from three starts on every O, and from more on the lower ones, with no anneal of the film. The hydride was relaxed in holes throughout the cell, and again about the lowest. A minimum or a hop wasn't kept if its atoms that move over 0.5 Å are 20 or more, and form a chain across the cell, and so join their own images. A glass can relax for good when it's disturbed. So at low or limiting minima the defect was undone and the film relaxed, and any gain of over 0.05 eV was added back there, and at each minimum that is nearer to that film than to the first. That test can miss a gain, so a low site may still owe some of its depth to one. It can also find a gain that a form hadn't taken, which puts that form too high. At −1, H was also searched throughout the cell as a hydroxyl beside two electrons that metals trap, mostly by drawing two metals together as the O between them made way, or by making room for a lone pair on any Sn, Sb or Ge. That search was at (¼, ¼, ¼), and passed over any form whose undoing left the glass itself lower. Each such form has its own correction for images. It had no hops, so how fast it arises is unknown. The table's energies are r²SCAN single points at 540 eV on the search's structures. An O's lowest minimum may also be one that the search for hops came upon, and the low sites were searched hardest. The cell's lowest were relaxed again at 540 eV. A formation energy has the Fermi level at the same method's conduction edge, with the atoms at rest, counts O from ½O₂ and H from ½H₂, and has Kumagai and Oba's correction for a charge's images, as the mean over the cell's converged structures at that charge. The level is the Fermi level at which the lowest forms that were found at the two charges tie, wherever they lie in the cell. It's counted from that edge, so one in the gap is negative. Lengths, charges and harmonic wavenumbers are r²SCAN's. A metal counts as bonded to O and to H within 2.65 and 2.45 Å for In, 2.35 and 2.2 Å for Al and 2.5 and 2.25 Å for Zn. A bond to O is broken or made if it passes that by 0.15 Å on both sides.", "film's_making": "The film is modelled by 6 cubic and periodic cells of 154 atoms, with no surface and no hydrogen of their own. They're fully oxidised (In at +3, Al at +3, Zn at +2), so no cation dopes them, and they have no carriers. A learned potential cooled each from a melt, at 30 K/ps from 1,900 to 700 K, at no pressure. Its cations began mixed at random, and cells so small can't show whether they would separate. r²SCAN relaxed the cells to zero pressure, though a cube keeps a shear stress, mostly of 1 to 2 GPa, and aged them: it put a vacancy (neutral, and +2) or a proton at each O, or a hydride beside each metal atom, relaxed, undid that and relaxed again, and kept forms that were over 0.04 eV lower with no O–O or metal–metal bond. A wider search can still find lower ones. A sputtered or ALD film isn't made so, and its structure may differ.", "known_errors": "The following tests are of the same methods in amorphous In–Ga–Zn oxides, and not in this film. In six cells of different compositions, r²SCAN's search for the proton went on with more starts at every O and about 70% more hops, which lowered the lowest site in one, by 0.06 eV. An anneal by a learned potential, of 32 ps at up to 900 K, then led to a deeper site in two, by 0.12 and 0.18 eV (9 and 15% of the long-range barrier), or in all six, by up to 0.5, if changes that span the cell count. None of those cells was of lowered density. Some of a site's depth in a hybrid may be a gain of the film's that r²SCAN lacks. The remaining tests were of defects at single sites in such films. Forms in five compositions were relaxed again in cells eight times as large, in r²SCAN at the lower cutoff and with no new search. Some bare vacancies then gave their electrons to the band, and fell by 0.4 to 1.5 eV (30% of r²SCAN's gap or more), so the small cell can hold forms that a film wouldn't. They were all three neutral ones whose filled level lay within 0.3 eV of the conduction edge, three of 13 from there to 0.7, and seven of nine at +1 within 0.6, but none of 13 deeper forms. With electrons kept at the defect, 39 levels moved by 0.05 eV (root mean square; 4% of that gap), and 81 formation energies by 0.06, but 20 others, in which more than five atoms move over 0.5 Å, by 0.18 (15%). At the same structures, 16 r²SCAN levels differed in VASP by 0.04 eV, and 40 formation energies by 0.07 (root mean squares; 3 and 5% of the gap). From each method's conduction edge, 29 levels lay on average 0.57 eV higher in r²SCAN than in the RPA with G₀W₀'s edge, and 0.40 higher in HSE06 (19 and 14% of G₀W₀'s gap). DD-PBE0's and HISS's differed from the RPA's by 2 and 5% of it (root mean squares), though their gaps are 17% wider. Those tests were made before the hydroxyl was searched at −1. With about twice the starts its energy stayed within 0.05 eV at 17 of 24 sites, fell at six, by up to 0.3 eV (about 25% of r²SCAN's gap), and rose at one, by 0.4. A site then also starts from the whole cell's other minima, which lowered about one in eight, by a median of 0.3 eV and up to 1.2. Others may be missed by as much. In cells eight times as large, 20 forms with two electrons trapped beside one H were relaxed again too. Five of the nine whose filled level lay over r²SCAN's conduction edge or within 0.3 eV of it gave them to the band, but none of 11 deeper ones. With their electrons kept, their levels moved by 0.05 eV (root mean square; 3% of r²SCAN's gap). With the hydroxyl, 13 r²SCAN levels differed in VASP by 0.02 eV (2% of the gap), and 11 lay on average 0.57 eV over the RPA's, HSE06's 0.36 over, DD-PBE0's 0.04 under and HISS's 0.06 over (19, 12, 1 and 2% of G₀W₀'s gap). The correction for images puts its whole charge at the H, which by a model of two point charges lowers its level by about 0.02 eV.", "lab_check": "Nothing that this method gives for defects in this film has been checked against measurements. Against six measured amorphous oxides with Sn or Mg, HSE06's gaps were on average 31% too narrow, and HISS's and DD-PBE0's 12 and 15% off (root mean squares). What follows is of the same method in oxides of In, Ga and Zn alone. We found no measured thermodynamic level or formation energy of this defect in an amorphous film, so those and their trends with composition are unchecked. r²SCAN and HSE06 make H a shallow donor in crystalline ZnO, In₂O₃ and β-Ga₂O₃, as H or muonium is observed to be, while DD-PBE0 and HISS put its (+1/−1) level 0.3 eV under β-Ga₂O₃'s conduction edge. In dense amorphous InGaZnO₄ each method makes the lowest H⁺ stabler than the lowest H⁻ up to the conduction edge, in all eight cells, and in HSE06 no neutral atom was stable at any of 58 sites, as measured carriers and muons imply. A hydroxyl beside two trapped electrons, which was searched after that check, is stabler than the cell's lowest H⁺ at the edge in one of them in DD-PBE0 and HISS, and in none in r²SCAN or HSE06. With no bar set, H⁻'s filled level there (at the 50 or so sites where it stood out from the valence band) was on average 27% shallower in HSE06 than a measured state that grows with H but may be OH's, and 3 to 6% deeper in HISS and DD-PBE0. Five of hydrogen's harmonic wavenumbers in crystalline ZnO and In₂O₃ were 5.3% from measured ones in r²SCAN (root mean square, with the stretches' anharmonicity taken out), which just misses our bar of 5%. HSE06's gap of amorphous InGaZnO₄ is 21% under measured ones, and DD-PBE0's and HISS's are 8 to 9% over.", "cell": {"name": "cell 2", "atoms": "In33 Al11 Zn22 O88", "side_Å": 12.54, "film's_density_g/cm³": 5.88, "defects_per_cm³": "5e+20"}, "table_in_r²SCAN": {"columns": "the O and its metals; and at its lowest minimum, H's distances to that O and to the next in Å, the furthest move of an atom of the film in Å, and the energy. Energies are in eV, over the table's lowest.", "rows": ["66 In2AlZn 0.977 2.31 1.2 0.79", "67 In2Al 0.991 1.96 0.8 1.11", "68 In2Zn2 0.988 1.79 1.1 0.55", "69 In3Zn 0.983 2.04 1.0 0.79", "70 InAlZn 0.970 2.20 0.2 1.28", "71 In2AlZn 1.059 1.44 1.3 0.75", "72 InAlZn 0.977 2.07 0.3 0.66", "73 InZn3 0.988 1.82 1.6 0.71", "74 AlZn3 1.012 1.57 0.7 1.10", "75 In2Zn2 1.009 1.72 1.3 0.92", "76 In4 0.988 1.86 1.1 1.10", "77 In3Zn 1.026 1.53 0.6 0.56", "78 In3Zn 1.002 1.65 0.4 1.66", "79 In3Zn 1.021 1.65 0.8 0.83", "80 InAlZn 0.997 1.72 0.8 1.15", "81 In2Zn2 0.972 2.35 1.0 0.58", "82 In2Al 0.994 1.92 0.4 1.39", "83 In2Zn 0.983 2.04 0.4 0.59", "84 In2AlZn 0.995 1.89 0.8 1.30", "85 In2Al 0.969 2.35 0.3 1.15", "88 In3Zn 1.017 1.62 0.9 1.04", "89 In2Zn 0.971 2.33 0.6 0.83", "90 In2Zn2 0.973 2.19 0.6 1.10", "91 In4 0.976 2.21 0.7 1.06", "92 In3 1.000 1.73 0.3 0.13", "93 In2Zn2 0.977 2.19 0.7 1.61", "94 In3Al 1.008 1.54 0.3 1.23", "95 InAlZn2 0.982 1.88 1.2 0.97", "96 InAlZn2 0.972 2.27 1.4 1.25", "97 InZn2 0.992 1.79 0.8 0.47", "98 In2Zn2 0.977 2.02 0.8 1.27", "99 InAl2 0.988 1.96 0.7 0.89", "100 In3 0.996 1.73 0.8 0.94", "101 In3Al 0.982 2.04 0.7 0.80", "102 In2AlZn 0.982 1.93 0.8 1.10", "103 In4 0.975 2.17 0.6 1.27", "104 In2Zn 0.991 1.75 1.3 0.37", "105 In2Zn 0.968 2.70 1.0 0.36", "106 InAlZn2 0.999 1.77 0.8 0.87", "107 InAl2 0.999 1.95 0.8 1.03", "108 In2Zn2 1.016 1.50 0.5 0.75", "110 In2Zn2 0.978 1.86 0.7 0.58", "111 In3 1.005 1.54 1.7 0.66", "112 In3Zn 1.003 1.66 0.9 1.10", "113 In2Al 0.998 1.86 0.8 1.46", "114 InAlZn2 1.020 1.60 1.1 0.48", "115 InZn3 0.984 1.92 1.4 0.00", "116 In2AlZn 1.018 1.65 0.4 0.88", "117 In3Zn 0.977 2.36 1.1 0.74", "118 InAlZn 0.976 2.00 0.7 1.29", "119 In2Zn2 0.986 1.75 0.4 0.83", "120 InAlZn2 0.980 2.03 0.7 1.13", "121 In2Zn 0.974 2.21 0.4 0.60", "122 In3Zn 0.984 1.83 0.7 1.29", "123 In2AlZn 1.047 1.42 0.9 2.20", "124 In2Zn 1.017 1.64 1.1 0.78", "125 InZn2 0.984 1.93 1.4 0.40", "126 InAlZn 0.972 2.33 0.7 0.79", "127 In2AlZn 0.990 1.78 0.7 1.44", "128 In3Zn 0.981 2.00 0.6 1.34", "129 In2AlZn 1.008 1.66 0.6 1.25", "130 InAlZn2 1.047 1.48 0.9 1.31", "131 In2Al 0.972 2.41 0.3 1.46", "132 In2Al 1.022 1.70 0.4 1.05", "133 In3Zn 0.980 2.28 1.6 0.78", "134 In4 0.984 2.05 0.9 0.56", "135 In2Zn2 0.977 2.10 1.0 0.84", "136 In2Al 0.974 2.24 0.2 0.96", "137 In4 0.994 1.82 1.0 1.06", "138 In3 0.984 1.96 0.4 0.59", "139 In2Zn2 0.979 2.04 0.7 1.31", "140 Al2Zn 0.980 2.25 0.6 2.07", "141 In3 0.991 1.71 0.5 0.72", "142 In2Al 0.966 1.98 0.5 1.21", "143 In2AlZn 1.011 1.62 0.6 1.60", "144 In4 1.001 1.72 0.8 1.05", "145 In3Zn 0.985 1.92 1.1 1.04", "146 In2Al 0.970 2.39 0.9 1.33", "147 In2Zn 1.015 1.56 1.5 0.31", "148 Al2Zn 0.994 1.89 1.2 1.16", "149 In3Al 0.984 1.96 0.4 2.02", "150 In2Zn2 0.990 1.81 1.4 0.62", "151 Zn4 1.008 1.61 1.1 0.27", "152 In2Zn 1.023 1.61 0.3 0.26", "153 In3 0.976 2.06 0.3 0.82"], "mean_eV": 0.96, "standard_deviation_eV": 0.41, "mean_by_metals_eV": {"In2Zn": "0.51 at 8 sites", "In3": "0.64 at 6 sites", "In2Zn2": "0.91 at 12 sites", "InAlZn2": "1.00 at 6 sites", "In3Zn": "1.02 at 11 sites", "In4": "1.02 at 6 sites", "InAlZn": "1.03 at 5 sites", "In2Al": "1.24 at 9 sites", "In2AlZn": "1.26 at 9 sites", "In3Al": "1.35 at 3 sites"}}, "O_on_which_no_minimum_was_kept": {"In3Zn": 1, "InAl2": 1, "Al2Zn": 1}, "cell's_gap_eV": {"r²SCAN": 1.33, "HSE06": 2.41, "DD-PBE0": 3.34, "HISS": 3.33, "HSE06, relaxed": 2.46}, "lowest_at_charge_+1": [{"site": "O 115 (InZn3)", "its_metals_in_the_perfect_film_(and_how_many_O_each_has)": "Zn at 1.96 Å (4 O), Zn at 1.99 Å (5 O), Zn at 2.01 Å (4 O), In at 2.24 Å (6 O)", "hydrogen_is": "a hydroxyl", "hydrogen": [{"nearest_O_Å": 0.984, "next_O_Å": 1.92, "between_those_O_Å": 2.9, "nearest_O's_metals": "Zn at 1.99 Å (5 O), Zn at 2.06 Å (5 O), In at 2.35 Å (6 O)", "Bader_charge_e": 0.6}], "H's_wavenumbers_cm⁻¹": [3351, 1035, 854], "film's_change": {"furthest_move": "Zn by 1.35 Å", "move_over_0.5_Å": "5 Zn and 3 O", "bonds_broken": "2 In–O and 7 Zn–O", "bonds_made": "1 In–O and 8 Zn–O"}, "atoms_within_3.5_Å_xyz": "H 0.00 0.00 0.00; O 0.98 -0.07 -0.03; O -1.90 0.19 0.19; Zn 1.64 1.69 0.61; Zn -1.86 -1.76 0.36; Zn 1.89 -1.87 0.38; O 0.13 1.67 2.30; In 1.94 0.06 -2.17; O -0.13 0.00 -2.99; O -1.38 -1.51 2.25; O -0.83 2.86 -0.65; In -1.86 0.53 2.36; In -2.27 1.53 -1.36; O 2.09 2.00 -1.45; O 1.74 -2.02 -1.88; O -1.19 -2.95 -1.04; In -0.27 -2.13 -2.72", "formation_energy_eV": {"r²SCAN": -1.36, "HSE06": -1.25, "DD-PBE0": -0.87, "HISS": -0.95, "HSE06, relaxed": -1.22}}, {"site": "O 115 (InZn3)", "its_metals_in_the_perfect_film_(and_how_many_O_each_has)": "Zn at 1.96 Å (4 O), Zn at 1.99 Å (5 O), Zn at 2.01 Å (4 O), In at 2.24 Å (6 O)", "hydrogen_is": "a hydroxyl", "hydrogen": [{"nearest_O_Å": 0.984, "next_O_Å": 1.92, "between_those_O_Å": 2.91, "nearest_O's_metals": "Zn at 2.00 Å (5 O), Zn at 2.08 Å (5 O), In at 2.32 Å (6 O)", "Bader_charge_e": 0.6}], "H's_wavenumbers_cm⁻¹": [3358, 1021, 858], "film's_change": {"furthest_move": "Zn by 1.19 Å", "move_over_0.5_Å": "3 Zn and 2 O", "bonds_broken": "1 In–O and 4 Zn–O", "bonds_made": "1 In–O and 4 Zn–O"}, "atoms_within_3.5_Å_xyz": "H 0.00 0.00 0.00; O 0.98 -0.06 -0.03; O -1.91 0.16 0.17; Zn 1.58 1.73 0.64; Zn -1.81 -1.79 0.35; Zn 1.91 -1.89 0.31; O 0.08 1.66 2.30; In 1.88 0.11 -2.17; In -1.90 0.51 2.31; O -0.88 2.86 -0.60; O -0.13 -0.05 -3.06; In -2.31 1.57 -1.34; O -1.39 -1.58 2.28; O 2.01 2.05 -1.44; O 1.78 -1.98 -1.86; O -1.18 -2.97 -1.09", "formation_energy_eV": {"r²SCAN": -1.33, "HSE06": -1.2, "DD-PBE0": -0.83, "HISS": -0.94, "HSE06, relaxed": -1.18}}, {"site": "O 92 (In3)", "its_metals_in_the_perfect_film_(and_how_many_O_each_has)": "In at 2.04 Å (5 O), In at 2.08 Å (6 O), In at 2.17 Å (5 O)", "hydrogen_is": "a hydroxyl", "hydrogen": [{"nearest_O_Å": 1.0, "next_O_Å": 1.73, "between_those_O_Å": 2.71, "nearest_O's_metals": "In at 2.18 Å (5 O), In at 2.19 Å (6 O), In at 2.42 Å (5 O)", "Bader_charge_e": 0.63}], "H's_wavenumbers_cm⁻¹": [3044, 1108, 979], "film's_change": {"furthest_move": "O by 0.28 Å"}, "atoms_within_3.5_Å_xyz": "H 0.00 0.00 0.00; O -0.78 0.27 0.56; O 1.45 -0.12 -0.93; In -0.17 0.56 2.63; O -0.41 2.16 -1.78; In -2.82 -0.33 0.02; In 1.62 1.93 -1.36; In -1.29 2.58 0.07; O 1.83 0.42 2.26; Zn 2.96 -0.37 0.20; In 1.36 -1.53 -2.50; O -2.59 0.22 -2.19; O -0.40 2.85 1.94; O 1.33 -3.11 -0.89", "formation_energy_eV": {"r²SCAN": -1.23, "HSE06": -1.09, "DD-PBE0": -0.71, "HISS": -0.77, "HSE06, relaxed": -1.05}}], "lowest_H⁻_at_charge_−1,_from_151_starts": [{"hydrogen_is": "H on metal", "hydrogen": [{"nearest_O_Å": 2.685, "its_metals": "In at 1.88 Å (5 O), In at 1.94 Å (5 O)", "Bader_charge_e": -0.48}], "H's_wavenumbers_cm⁻¹": [1565, 683, 629], "film's_change": {"furthest_move": "O by 1.65 Å", "move_over_0.5_Å": "2 O and 4 Zn", "bonds_broken": "1 In–O and 5 Zn–O", "bonds_made": "7 Zn–O"}, "atoms_within_3.5_Å_xyz": "H 0.00 0.00 0.00; In 1.16 -1.45 0.26; In -1.11 1.27 -0.96; O -0.74 -2.46 0.78; O 0.63 2.45 -1.01; O 1.31 -1.59 -1.94; O -2.84 0.23 -0.42; O -1.53 2.30 0.99; O 0.39 1.37 2.69; O 1.29 -1.32 2.43; O 3.06 -0.06 0.12; In -2.55 -1.74 -0.01; O -1.00 0.49 -2.96; In 2.65 1.91 -0.79; In 0.43 3.16 1.18; In -1.72 1.13 2.80", "formation_energy_eV": {"r²SCAN": 0.71, "HSE06": 0.62, "DD-PBE0": 0.21, "HISS": 0.21, "HSE06, relaxed": 0.57}}, {"hydrogen_is": "H on metal", "hydrogen": [{"nearest_O_Å": 2.678, "its_metals": "Zn at 1.70 Å (3 O), In at 2.03 Å (5 O)", "Bader_charge_e": -0.48}], "H's_wavenumbers_cm⁻¹": [1427, 722, 614], "film's_change": {"furthest_move": "Zn by 1.05 Å", "move_over_0.5_Å": "1 Zn", "bonds_broken": "2 Zn–O", "bonds_made": "2 Zn–O"}, "atoms_within_3.5_Å_xyz": "H 0.00 0.00 0.00; Zn -1.21 1.20 -0.05; In 1.45 -0.99 1.02; O -0.36 -1.96 1.79; O -0.54 2.49 -1.33; O -2.88 0.12 -0.06; O 1.66 -2.26 -0.76; O -1.31 1.83 1.88; In -2.24 -1.63 1.00; O 1.68 0.39 -2.41; O 1.33 0.26 2.68; O 1.78 2.53 0.53; In 1.53 2.33 -1.58; O -2.03 -2.41 -1.01; In -0.65 0.15 3.27; Zn 0.11 3.13 1.30; O 3.38 -0.48 0.24", "formation_energy_eV": {"r²SCAN": 0.78, "HSE06": 0.72, "DD-PBE0": 0.32, "HISS": 0.37, "HSE06, relaxed": 0.66}}], "level_(+1/−1)_with_H⁻_alone_at_−1,_from_the_conduction_edge_eV": {"r²SCAN": 1.03, "HSE06": 0.94, "DD-PBE0": 0.54, "HISS": 0.58, "HSE06, relaxed": 0.9}, "methods_agree_on_its_sign": true, "lowest_hydroxyls_beside_two_trapped_electrons_at_charge_−1,_from_298_starts": [{"hydrogen_is": "a hydroxyl", "hydrogen": [{"nearest_O_Å": 0.999, "next_O_Å": 1.67, "between_those_O_Å": 2.67, "nearest_O's_metals": "Al at 1.78 Å (4 O), In at 2.18 Å (6 O)", "Bader_charge_e": 0.6}], "trapped_electrons": {"of_the_highest_filled_level": "In with 3 O has 28% (and gains 0.90 e), In with 5 O has 10% (and gains 0.29 e)", "closest_of_those_metals": "In–In at 2.90 Å, against 3.59 in the perfect film"}, "H's_wavenumbers_cm⁻¹": [3032, 1239, 978], "film's_change": {"furthest_move": "O by 2.15 Å", "move_over_0.5_Å": "10 O, 3 In and 3 Zn", "bonds_broken": "5 In–O and 4 Zn–O", "bonds_made": "5 In–O, 2 Al–O and 6 Zn–O"}, "atoms_within_3.5_Å_xyz": "H 0.00 0.00 0.00; O 0.33 -0.24 0.91; O -0.69 0.29 -1.50; Al -0.84 -1.48 1.42; In 0.29 1.78 1.70; In 1.14 1.35 -1.86; O 1.23 2.35 -0.07; O -1.34 -2.35 -0.02; In -0.55 -1.89 -1.93; O -1.69 2.25 0.83; In -2.41 1.45 -0.96; O 2.77 0.24 -1.15; In 2.24 -1.86 -1.12; O -2.18 -0.67 2.14", "formation_energy_eV": {"r²SCAN": -0.08, "HSE06": -0.21, "DD-PBE0": -0.58, "HISS": -0.36, "HSE06, relaxed": -0.26}, "notes": ["It came from the search at a single site, whose runs are in that one's record.", "The film doesn't go back once this form is undone, but in r²SCAN stays 1.52 eV over where it began, which could hide a gain of its own."]}, {"hydrogen_is": "a hydroxyl", "hydrogen": [{"nearest_O_Å": 0.999, "next_O_Å": 1.74, "between_those_O_Å": 2.72, "nearest_O's_metals": "In at 2.18 Å (6 O), In at 2.22 Å (5 O), In at 2.50 Å (4 O)", "Bader_charge_e": 0.6}], "trapped_electrons": {"of_the_highest_filled_level": "In with 3 O has 19% (and gains 0.57 e), In with 4 O has 18% (and gains 0.57 e)", "closest_of_those_metals": "In–In at 2.72 Å, against 3.55 in the perfect film"}, "H's_wavenumbers_cm⁻¹": [3066, 1118, 920], "film's_change": {"furthest_move": "O by 1.61 Å", "move_over_0.5_Å": "3 O and 1 In", "bonds_broken": "3 In–O and 2 Zn–O", "bonds_made": "1 In–O and 1 Al–O"}, "atoms_within_3.5_Å_xyz": "H 0.00 0.00 0.00; O -0.42 -0.61 -0.67; O 0.84 1.24 0.88; Zn -0.47 0.74 2.27; In -0.74 1.03 -2.14; In -1.77 -2.02 0.29; In 1.74 -1.37 -1.69; O 1.29 0.80 -2.36; O -1.39 -1.09 2.19; O -2.36 1.62 -1.02; In 2.98 0.95 0.61; O 3.25 -0.81 -0.44; O -3.42 -0.63 0.19", "formation_energy_eV": {"r²SCAN": 0.44, "HSE06": 0.31, "DD-PBE0": -0.05, "HISS": 0.17, "HSE06, relaxed": 0.26}}, {"hydrogen_is": "a hydroxyl", "hydrogen": [{"nearest_O_Å": 0.995, "next_O_Å": 1.65, "between_those_O_Å": 2.64, "nearest_O's_metals": "Zn at 2.08 Å (4 O), In at 2.18 Å (5 O)", "Bader_charge_e": 0.6}], "trapped_electrons": {"of_the_highest_filled_level": "In with 4 O has 18% (and gains 0.56 e), In with 4 O has 15% (and gains 0.48 e)", "closest_of_those_metals": "In–In at 3.13 Å, against 3.75 in the perfect film"}, "H's_wavenumbers_cm⁻¹": [3062, 1161, 957], "film's_change": {"furthest_move": "O by 2.29 Å", "move_over_0.5_Å": "1 O and 1 Zn", "bonds_broken": "2 In–O and 2 Zn–O", "bonds_made": "2 Zn–O"}, "atoms_within_3.5_Å_xyz": "H 0.00 0.00 0.00; O -0.52 -0.26 0.81; O 0.94 0.42 -1.29; Zn -1.89 1.30 0.94; In 0.92 -1.02 2.25; In 0.94 2.41 -0.57; In 2.27 -1.29 -0.94; In -0.54 0.17 -2.73; O -1.09 2.62 -0.22; In -0.45 -2.78 -0.55; O -0.95 -1.80 -2.34; O 1.22 2.50 1.56; O 2.79 -0.91 1.27; O -2.57 -2.35 0.02; O -2.63 0.43 -2.25", "formation_energy_eV": {"r²SCAN": 0.57, "HSE06": 0.44, "DD-PBE0": 0.09, "HISS": 0.35, "HSE06, relaxed": 0.4}, "notes": ["Here, in r²SCAN, the highest filled level lies over the conduction edge or within 0.3 eV of it, so in a larger cell the band may take its electrons.", "The film doesn't go back once this form is undone, but in r²SCAN stays 1.04 eV over where it began, which could hide a gain of its own."]}, {"hydrogen_is": "a hydroxyl", "hydrogen": [{"nearest_O_Å": 1.03, "next_O_Å": 1.47, "between_those_O_Å": 2.49, "nearest_O's_metals": "Zn at 1.97 Å (4 O), In at 2.17 Å (6 O), In at 2.46 Å (6 O)", "Bader_charge_e": 0.62}], "trapped_electrons": {"of_the_highest_filled_level": "In with 3 O has 24% (and gains 0.76 e), In with 4 O has 13% (and gains 0.41 e)", "closest_of_those_metals": "In–In at 2.91 Å, against 3.23 in the perfect film"}, "H's_wavenumbers_cm⁻¹": [2449, 1272, 1056], "film's_change": {"furthest_move": "O by 3.38 Å", "move_over_0.5_Å": "4 O and 3 Zn", "bonds_broken": "3 In–O and 4 Zn–O", "bonds_made": "3 In–O and 5 Zn–O"}, "atoms_within_3.5_Å_xyz": "H 0.00 0.00 0.00; O -0.50 -0.19 0.88; O 0.91 0.44 -1.07; Zn -1.66 1.40 0.93; In 1.19 -1.01 1.97; O 1.45 -2.13 0.06; In -0.29 0.20 -2.72; O -0.49 2.79 0.23; In 1.52 2.45 -0.46; In 2.79 -0.72 -0.91; In -0.33 -2.94 -0.66; O -0.48 -1.83 -2.42; O -2.35 -2.29 -0.14; In -2.36 -1.48 1.85; O -3.23 0.24 0.84; O 3.10 -0.39 1.19; O -2.39 0.43 -2.41", "formation_energy_eV": {"r²SCAN": 0.59, "HSE06": 0.34, "DD-PBE0": -0.07, "HISS": -0.02, "HSE06, relaxed": 0.31}, "notes": ["The film doesn't go back once this form is undone, but in r²SCAN stays 0.55 eV over where it began, which could hide a gain of its own."]}], "that_level_with_the_lower_of_H⁻_and_a_hydroxyl_beside_two_trapped_electrons_eV": {"r²SCAN": 0.64, "HSE06": 0.52, "DD-PBE0": 0.14, "HISS": 0.29, "HSE06, relaxed": 0.48}, "methods_agree_on_that_one's_sign": true, "notes": ["The defect was undone at 28 minima of charge +1, and the film gained under 0.05 eV at each."], "run_times": ["rough r²SCAN relaxations of a search, in our DFT code, 150 runs (154 to 155 atoms): 57 to 2,114 s each on 4 vCPUs (AMD EPYC, AMD EPYC 9755, Intel Xeon).", "r²SCAN single points at the search's sites, with the search for lower states, in our DFT code, 2 runs (155 atoms): 101 to 127 s each on one H100.", "r²SCAN single points at the search's sites, with the search for lower states, in our DFT code, 2 runs (155 atoms): 2,991 to 4,776 s each on 8 vCPUs (AMD EPYC, Intel Xeon).", "r²SCAN relaxation and single point, in our DFT code, 12 runs (154 to 155 atoms): 134 to 694 s each on 8 vCPUs (AMD EPYC, AMD EPYC 9755, Intel Xeon).", "single points in HSE06, DD-PBE0, HISS, with the search for lower states, in our DFT code, 13 runs (154 to 155 atoms): 35 to 71 s each on one H100.", "HSE06 relaxation and single point, in our DFT code, 9 runs (154 to 155 atoms): 20 to 30 s each on one H100.", "single points with the search for lower states, in our DFT code, with no result as it stopped with an error: 3 s on one H100.", "single points in HSE06, DD-PBE0, HISS, with the search for lower states, in our DFT code, 6 runs (155 atoms): 493 to 919 s each on 16 vCPUs (AMD EPYC, AMD EPYC 9755).", "single points in r²SCAN, HSE06, DD-PBE0, HISS, with the search for lower states, in our DFT code (154 atoms): 103 s on one H100.", "single points in HSE06, with the search for lower states, in our DFT code (154 atoms): 33 s on one H100.", "the whole cell's rough r²SCAN force constants, by finite differences, in our DFT code, 2 runs (155 atoms): 2,537 to 2,622 s each on 16 vCPUs (AMD EPYC, AMD EPYC 9755).", "the whole cell's rough r²SCAN force constants, by finite differences, in our DFT code, 11 runs (155 atoms): 114 to 197 s each on one H100.", "HSE06 relaxation and single point, in our DFT code (155 atoms): 536 s on 16 vCPUs (AMD EPYC 9755).", "r²SCAN saddle search and single point, in our DFT code, 9 runs (155 atoms): 195 to 330 s each on 8 vCPUs (AMD EPYC, AMD EPYC 9755, Intel Xeon).", "HSE06 saddle search and single point, in our DFT code, 5 runs (155 atoms): 27 to 47 s each on one H100.", "HSE06 saddle search and single point, in our DFT code, 4 runs (155 atoms): 591 to 905 s each on 16 vCPUs (AMD EPYC, AMD EPYC 9755, Intel Xeon 6975P-C).", "the molecule H₂ in each method, in our DFT code (2 atoms): 158 s on 8 vCPUs (AMD EPYC).", "r²SCAN force constants by finite differences, in our DFT code, 9 runs (155 atoms): 165 to 637 s each on 8 vCPUs (AMD EPYC, AMD EPYC 9755, Intel Xeon)."]}